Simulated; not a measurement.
{"formula": "CsAs4F13", "space_group": "I-4", "property": "effective masses", "method": {"name": "r²SCAN without spin–orbit coupling or phonons, as the bare bands' conductivity masses, averaged over each edge's carriers at 300 K", "program": "The DFT code and BoltzTraP2 26.3.1", "known_error": "We have no test on bands as narrow as its holes', whose masses depend strongly on the functional, and whose real carriers often hop as small polarons, while in our tests the electrons' masses of 12 semiconductors were 8% off HSE06's."}, "notes": ["A carrier's mass is the harmonic mean over directions.", "The distance to the next band is the least at one k-point, among the states within 0.1 eV of the edge.", "Coordinates of k are in the reciprocal axes of the conventional cell.", "The remaining notes are on the crystal's structure and ground state.", "The gap of a halide in r²SCAN is typically 25 to 35% too narrow, by our tests."], "structure": {"cell": {"a": 9.503, "c": 6.759}, "sites": [["Cs", "2a", 0, 0, 0], ["As", "8g", 0.0137, 0.3055, 0.4844], ["F", "2c", 0, 0.5, 0.25], ["F", "8g", 0.0764, 0.1658, 0.6367], ["F", "8g", 0.0835, 0.6463, 0.9237], ["F", "8g", 0.1141, 0.2409, 0.2885]], "relaxed_in": "r²SCAN", "starting_structure": "a measured one from the Crystallography Open Database"}, "values": {"electron_mass_mₑ": 2.6, "electron_masses_by_direction_mₑ": {"in the ab plane": 1.9, "along c": 9.6}, "electron_density_of_states_mass_mₑ": 3.8, "effective_density_of_conduction_states_at_300_K_per_cm3": 1.9e+20, "conduction_bottom_at": "zone-boundary point k = (1, 0, 0)", "distance_to_the_next_conduction_band_eV": 0.43, "hole_mass_mₑ": 8.1, "hole_masses_by_direction_mₑ": {"in the ab plane": 7.1, "along c": 11}, "hole_density_of_states_mass_mₑ": 7.3, "effective_density_of_valence_states_at_300_K_per_cm3": 5e+20, "valence_top_at": "Γ", "distance_to_the_next_valence_band_eV": 0.11}, "ground_state": {"method": "r²SCAN", "program": "dft", "energy_above_hull_meV_per_atom": 0, "magnetic_order": "none"}, "run_times": {"this_property": ["r²SCAN single point with band energies, 3 runs (18 atoms, 32 k-points): from 12 s (bands at 1 k-point) to 34 s (bands at 31 k-points) on 4 vCPUs (AMD EPYC), summing to 62 s.", "r²SCAN single point with band energies, 3 runs (18 atoms, 32 k-points): from 38 s (bands at 210 k-points) to 45 s (bands at 320 k-points) on 16 vCPUs (AMD EPYC), summing to 2.0 min.", "BoltzTraP2, band interpolation and Boltzmann transport (18 atoms, 7 bands, 216 irreducible k-points): 4 s on 4 vCPUs (AMD EPYC).", "Together these used 37 vCPU-minutes."]}}